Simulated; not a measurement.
{"formula": "C7H4AgBrO3", "space_group": "P2_1/c", "property": "refractive index and optical absorption", "method": {"name": "r²SCAN+rVV10 by independent particles, moved to HSE06's gap, without excitons, local fields, phonons or spin–orbit coupling", "program": "dft", "known_error": "In our tests on 54 crystals with direct gaps over 1.2 eV, it missed the refractive index measured below the gap by 3% on average, while Abbe numbers were about a quarter too high, and absorption near the edge was often only half the measured."}, "notes": ["Local fields would lower the index and the absorption most for light polarised perpendicular to its layers. In our tests on four layered semiconductors, that index less the one within the layers was 0.2 to 0.6 too high, so a large birefringence may be half the real one, and a small one many times too small or of the wrong sign.", "The onsets share the error of HSE06's gap. In our tests on 80 compounds of Cu or Ag, HSE06 missed the measured gap by 0.35 eV on average, and was usually too narrow.", "Coordinates of k are in the reciprocal axes of the conventional cell.", "The remaining notes are on the crystal's structure and ground state.", "r²SCAN+rVV10 puts Cu's and Ag's filled d levels too high, so such a compound's gap is typically 0.6 to 1.1 eV too narrow, and can close."], "values": {"refractive_index_at_long_wavelengths": 1.9, "electronic_permittivity": 3.59, "refractive_index_at_589_nm": 1.96, "refractive_index_at_589_nm_by_polarisation": {"at 10° from a": 1.69, "along b": 2.07, "nearly perpendicular to the ab plane": 2.08}, "birefringence_at_long_wavelengths": 0.342, "birefringence_at_589_nm": 0.384, "abbe_number": 19, "onset_of_direct_absorption_at_1_per_μm_eV": 3.69, "onset_above_band_gap_eV": 0.09, "onset_of_direct_absorption_at_10_per_μm_eV": 4.13, "direct_absorption_at_589_nm_per_μm": 0, "efficiency_of_an_ideal_solar_cell_0.5_μm_thick_by_direct_absorption_percent": 0.6}, "structure": {"cell": {"a": 6.919, "b": 8.201, "c": 14.263, "beta": 116.02}, "sites": [["Ag", "4e", 0.0605, 0.029, 0.105], ["H", "4e", 0.0867, 0.1668, 0.3144], ["H", "4e", 0.2375, 0.7411, 0.7944], ["H", "4e", 0.3305, 0.5238, 0.1353], ["H", "4e", 0.3908, 0.5831, 0.4499], ["C", "4e", 0.1572, 0.196, 0.4843], ["C", "4e", 0.193, 0.536, 0.8762], ["C", "4e", 0.2205, 0.0264, 0.4733], ["C", "4e", 0.2535, 0.696, 0.8689], ["C", "4e", 0.3099, 0.5733, 0.0613], ["C", "4e", 0.3404, 0.7057, 0.4568], ["C", "4e", 0.3698, 0.7308, 0.0527], ["O", "4e", 0.0799, 0.217, 0.901], ["O", "4e", 0.1112, 0.0571, 0.2898], ["O", "4e", 0.1822, 0.2423, 0.5723], ["Br", "4e", 0.498, 0.6396, 0.6756]], "relaxed_in": "r²SCAN+rVV10", "starting_structure": "a measured one from the Crystallography Open Database"}, "ground_state": {"method": "r²SCAN+rVV10", "program": "dft", "energy_above_hull_meV_per_atom": 262, "magnetic_order": "none"}, "notes_on_the_results": {"notes": ["Every transition is moved up by 0.91 eV, which makes the least direct gap 3.64 eV, as in HSE06. The band gap in HSE06 is 3.60 eV, and without phonons nothing is absorbed between the two.", "The transition across r²SCAN+rVV10's least direct gap, at the zone-boundary point k = (0.5, 0, 0), is forbidden or nearly so: its Kane energy 2|p|²/m is under 0.01 eV. The first transition at that point whose mean Kane energy is 1 eV or more lies 0.55 eV higher.", "Some polarisation reaches 1 per μm at 3.67 eV, and at 4.00 eV all of them do, a spread of 0.34 eV. The first polarisation lies along b and the last at 38° from a, 90° apart.", "Up to 11 eV, the mean ε₂, smoothed by 0.1 eV, has peaks of 2.4 at 4.4 eV, 4.4 at 5.6 eV, 3.1 at 6.8 eV and 3.2 at 9.4 eV.", "The remaining notes are on the crystal's structure and ground state.", "Its volume ends 6% smaller than in the measured structure from which it began. The calculation leaves out thermal and zero-point expansion."]}, "run_times": {"this_property": ["HSE06 single point with band energies (64 atoms, 18 k-points, bands at 6 k-points): 57 s on 32 vCPUs (AMD EPYC).", "r²SCAN+rVV10 single point with independent-particle optics (64 atoms, 24 k-points, 319 bands, k·p interpolation between the k-points): 82 s on 16 vCPUs (AMD EPYC).", "r²SCAN+rVV10 single point with independent-particle optics (64 atoms, 24 k-points, 1 k-point for the optics, 93 empty bands): 41 s on 16 vCPUs (AMD EPYC).", "Together these used 63 vCPU-minutes."]}}